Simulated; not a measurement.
{"formula": "Sr2MgSi2O7", "space_group": "P-42_1m", "property": "an insulator's quasiparticle gap, as photoemission measures it", "method": {"name": "G₀W₀, starting from the crystal as relaxed in r²SCAN", "program": "dft", "settings": {"start": "PBE"}, "as_run": ["G₀W₀ from PBE, by the DFT code, on the structure that r²SCAN relaxed in the DFT code, with the screening's full dependence on frequency and without spin–orbit coupling or phonons."], "by_quantity": ["band gap, least direct gap: G₀W₀ from PBE"], "in_general": "One step of many-body perturbation theory corrects a starting functional's band edges for screened exchange and correlation. Excitons, phonons and spin–orbit coupling, which usually lower absorption edges, are left out. Started from r²SCAN it averaged 0.1 eV above 24 simple solids' measured gaps, and started from HSE06 0.3, scattering by 0.2. From r²SCAN, shallow filled d levels left gaps too narrow, by 1.4 eV in CuCl and 0.5 in ZnO, probably partly because our basis is incomplete. The DFT code calculates the quasiparticle levels. Our own scripts extrapolate them in plane waves and k-points, interpolate the corrections onto the crystal's denser bands, and for heavy atoms may estimate spin–orbit coupling from its effect in r²SCAN.", "caveats": ["One step of GW depends on its start. From PBE it usually leaves gaps too narrow, most with shallow filled d levels, or where it more than doubles PBE's gap."]}, "notes": ["G₀W₀ from PBE, by the DFT code, on the structure that r²SCAN relaxed in the DFT code, with the screening's full dependence on frequency and without spin–orbit coupling or phonons."], "values": {"band_gap_by_G₀W₀_from_PBE_in_eV": 7.42, "least_direct_gap_by_G₀W₀_from_PBE_in_eV": 7.74, "excess_of_the_least_direct_gap_over_the_band_gap_by_G₀W₀_from_PBE_in_eV": 0.33}, "structure": {"cell": {"a": 8.013, "c": 5.163}, "sites": [["Sr", "4e", 0.1653, 0.6653, 0.492], ["Mg", "2a", 0, 0, 0], ["Si", "4e", 0.3613, 0.8613, 0.0561], ["O", "2c", 0, 0.5, 0.8369], ["O", "4e", 0.3601, 0.8601, 0.7454], ["O", "8f", 0.0794, 0.1899, 0.8019]], "relaxed_in": "r²SCAN", "starting_structure": "a measured one from the Crystallography Open Database"}, "notes_on_the_results": {"notes": ["Band gap by G₀W₀: 7.42 eV, indirect, from Z to Γ. The least direct gap is 7.74 eV, at Γ.", "In PBE, G₀W₀'s two edge states lie 4.68 eV apart. With bare exact exchange in place of PBE's exchange and correlation they would lie 14.6 eV apart, so screening takes back 7.2 eV. The quasiparticles' weights Z are 0.79 at the top and 0.86 at the bottom.", "Convergence: 16 k-points, with the screening and the empty bands cut off at 100 eV, give an unconverged 6.82 eV. Extrapolating the mesh, from 8 and 16 points, changes that by −0.01 eV. Extrapolating the basis, by runs with harder PAW files and cutoffs of up to 260 eV on a coarser mesh, and by a remainder that is fitted to higher cutoffs in small cells, changes it by +0.61 eV. The numerical error is about ±0.10 eV, mostly from the basis.", "Spin–orbit coupling changes r²SCAN's gap by under 0.02 eV."], "on_the_method": {"caveats": ["The numerical error is about ±0.10 eV, mostly from the basis."], "uncertainty_of_the_calculation": {"band gap": "0.1 eV"}}}, "run_times": {"this_calculation": ["G₀W₀@PBE quasiparticle energies with their ground state, 5 runs (24 atoms): from 1.9 min (2 k-points, 833 bands, 100 eV screening cutoff) to 17 min (16 k-points, 833 bands, 100 eV screening cutoff) on 4 vCPUs (AMD EPYC), summing to 43 min.", "G₀W₀@PBE quasiparticle energies with their ground state (24 atoms, 2 k-points, 3,236 bands, 260 eV screening cutoff): 6.8 min on 16 vCPUs (AMD EPYC).", "r²SCAN single point with band energies (24 atoms, 24 k-points, bands at 2 k-points): 7 s on 4 vCPUs (AMD EPYC).", "r²SCAN+SOC single point with band energies (24 atoms, 24 k-points, with a search for the band edges over many further k-points): 21 s on 16 vCPUs (AMD EPYC).", "Together these used 4.8 vCPU-hours."]}}